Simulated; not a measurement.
{"formula": "Cs2TcOF5", "space_group": "I4mm", "property": "orbital make-up of the electronic states", "method": {"name": "r²SCAN, with Löwdin's projections of the states", "program": "our DFT code", "known_error": "In our tests on 61 crystals, our DFT code and VASP agreed within 0.05 eV on a centre and 1 point on a share nine times in ten, but another choice of orbitals often changes a share by 10 to 60% of itself, and typically moves a centre by 0.1 eV, or by 0.3 for an early metal's d and 0.7 for a metal's p."}, "notes": ["Our DFT code projects the states on free atoms' orbitals, made orthogonal by Löwdin's method, and our own script averages over energy, so counts and shares are approximate.", "A shell's centre is the mean energy of the middle 80% of its filled states, over all its element's atoms, and its marks are the means around their 10% and 90% points. Its count includes its share of the bonds, so a formally empty shell has one too.", "What a shell has below the lowest energy that is counted, as in the 2s bands of N, O and F, is left out, so its count can be short.", "Energies are from the valence-band top, and states are counted down to −12 eV, or −17 for Cs 5p. A shell may have gaps between its marks, so its centre is a mean and needn't be a level. Weight in a distant band can pull a mark far out, and the centre too.", "The shares of the highest filled and the lowest empty state are means over any states that are degenerate with them. Those within 0.3 eV can differ, since a flatter band nearby can outweigh that state.", "The rest of the states lies in shells that aren't named, such as most elements' outer s, or in no orbital, as between the atoms. Most metals' empty p shells aren't projected on, so their neighbours' counts and shares take in part of that weight.", "The empty d shell of Cs isn't projected on, so the other atoms' shares take in part of that weight.", "These states are calculated without spin–orbit coupling, which would split Cs 5p.", "The remaining notes are on the crystal's structure and ground state.", "r²SCAN can choose the wrong magnetic order, or give one to a crystal that really has none."], "caution": "The crystal's structure or ground state is in some doubt; see the notes after the results.", "structure": {"cell": {"a": 6.387, "c": 9.234}, "sites": [["Cs", "4b", 0, 0.5, 0], ["Tc", "2a", 0, 0, 0.2418], ["O", "2a", 0, 0, 0.0542], ["F", "2a", 0, 0, 0.4598], ["F", "8c", 0.2139, 0.2139, 0.2574]], "relaxed_in": "r²SCAN", "starting_structure": "a calculated one from the Alexandria database"}, "values": {"filled_shells": {"Cs 5p": {"electrons_per_atom": 6.0, "centre_eV": -7.58, "lower_mark_eV": -7.9, "upper_mark_eV": -6.3}, "Tc 4d": {"electrons_per_atom": 4.4, "centre_eV": -5.0, "lower_mark_eV": -7.4, "upper_mark_eV": -0.5}, "O 2p": {"electrons_per_atom": 4.7, "centre_eV": -3.91, "lower_mark_eV": -6.4, "upper_mark_eV": -2.0}, "F 2p": {"electrons_per_atom": 5.6, "centre_eV": -4.81, "lower_mark_eV": -6.9, "upper_mark_eV": -3.5}}, "shares_within_0.3_eV_of_the_valence_band_top_percent": {"Tc 4d": 52, "O 2p": 32, "F 2p": 13, "the rest": 3}, "shares_within_0.3_eV_of_the_conduction_band_bottom_percent": {"Tc 4d": 54, "O 2p": 31, "F 2p": 12, "the rest": 3}, "shares_of_the_highest_filled_state_percent": {"Tc 4d": 52, "O 2p": 33, "F 2p": 13, "the rest": 2}, "shares_of_the_lowest_empty_state_percent": {"Tc 4d": 55, "O 2p": 30, "F 2p": 11, "the rest": 5}, "other_spins_edge_below_the_valence_band_top_eV": 2.77, "other_spins_edge_above_the_conduction_band_bottom_eV": 0.77, "top_and_bottom_have_opposite_spins": false}, "ground_state": {"method": "r²SCAN", "program": "our DFT code", "energy_above_hull_meV_per_atom": 45, "magnetic_order": "ferromagnetic", "kind_of_order_is_decided_in_this_method": false}, "notes_on_the_results": {"notes": ["The highest energy at which Cs 5p holds most of the states is −7.34 eV, with no empty range between that and the next filled states.", "The remaining notes are on the crystal's structure and ground state.", "The magnetic order is undecided, since the lowest states are too close to rank with confidence.", "The gap depends on the order: in r²SCAN and on the same k-points, another state, with opposed spins and no net moment, has a gap that is 0.06 eV wider.", "A distortion to a lower symmetry strains the crystal by up to 2.9% and shifts atoms by up to 0.07 Å, which is averaged out in the structure that is given.", "Without a U, the gap in r²SCAN of a compound with moments on an open d shell can be several times too narrow."]}, "run_times": {"this_property": ["Our DFT code, r²SCAN single point with density of states (9 atoms, 7×7×7 k-mesh, 12×12×12 k-mesh for the density of states, spin-polarised): 31 s on 16 vCPUs (AMD EPYC)."]}}